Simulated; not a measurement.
{"formula": "Rb2Cu3PdF12", "space_group": "R-3m", "property": "Bader charges", "method": {"name": "r²SCAN+U (U = 3 eV on Cu), with Bader's analysis of the density", "program": "our DFT code", "known_error": "In our tests on over 100 crystals, our DFT code's and VASP's mean charges of an element differed by 0.01 e in the median, and by about 0.3 e at most, in perchlorates, where our DFT code's match a calculation with all the electrons."}, "notes": ["Sites are numbered by element in the order of the structure's list, and are given only where an element's atoms differ by 0.05 e or more.", "A Bader charge is not an oxidation state: in a salt it's usually smaller, and in an alloy it also counts how the atoms share the space.", "Our own script averages the atoms' charges, and gives any maximum of the density on a bond between two like atoms of a non-metal or metalloid to those atoms.", "The remaining notes are on the crystal's structure and ground state.", "In our tests on five chlorides and bromides, the gap in r²SCAN with a U was up to 1.5 eV too narrow. We have tested no fluoride, whose gap may be several eV too narrow.", "r²SCAN+U can choose the wrong magnetic order, or give one to a crystal that really has none.", "Where Cu is beyond divalent, the gap and the moments can be false: r²SCAN with a U gave both to LaCuO₃, whose films are paramagnetic metals (Wang et al., arXiv:2504.07369, 2025)."], "caution": "The crystal's structure or ground state is in some doubt; see the notes after the results.", "structure": {"cell": {"a": 6.995, "c": 19.756}, "sites": [["Rb", "6c", 0, 0, 0.3926], ["Cu", "9d", 0.5, 0, 0.5], ["Pd", "3a", 0, 0, 0], ["F", "18h", 0.1325, 0.8675, 0.1891], ["F", "18h", 0.1321, 0.8679, 0.9463]], "relaxed_in": "r²SCAN+U (U = 3 eV on Cu)", "starting_structure": "a calculated one from the Alexandria database"}, "values": {"mean_charges_e": {"Rb": 0.94, "Cu": 1.46, "Pd": 1.87, "F": -0.68}, "charges_of_unlike_sites_e": {"F1": -0.73, "F2": -0.62}, "mean_basin_volumes_Å3": {"Rb": 29.4, "Cu": 9.0, "Pd": 10.5, "F": 14.8}}, "ground_state": {"method": "r²SCAN+U", "program": "our DFT code", "energy_above_hull_meV_per_atom": 17, "magnetic_order": "antiferromagnetic"}, "notes_on_the_results": {"notes": ["The basins leave out 2% of the cell, where the density is under 0.001 electrons per bohr³.", "The remaining notes are on the crystal's structure and ground state.", "In its magnetic order, a distortion shifts atoms by up to 0.03 Å, which is averaged out in the structure that is given."]}, "run_times": {"this_property": ["Our DFT code, r²SCAN+U single point with Bader charges (36 atoms, 100 k-points, spin-polarised): 2.5 min on 16 vCPUs (Intel Xeon)."]}}